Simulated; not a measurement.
{"formula": "Sr2Al2O5", "space_group": "Ima2", "property": "point defect", "of": {"defect": "Cl on O's site", "site": ["O", "8c", 0.1414, 0.0489, 0.4858]}, "method": {"name": "r²SCAN supercell at one k-point, searched from several starting structures in PBEsol, corrected for its size, and set against HSE06's band edges", "program": "VASP 6.6.1, with our DFT code for the band edges and the permittivity, and pydefect 0.10.1 for the correction", "known_error": "Twenty donors' levels were 0.15 eV from measured ones on average, but the seven deeper than 0.1 eV were 0.4 off and the worst 1.4; formation energies were 0.5 eV off for Schottky and Frenkel pairs, nearly all in halides, and a like calculation of neutral oxygen vacancies was 0.8 eV off."}, "notes": ["The remaining notes are on the crystal's structure and ground state.", "The gap in r²SCAN is typically 20 to 30% too narrow, by our tests."], "caution": "Some of these results are doubtful; see the notes after them.", "structure": {"cell": {"a": 14.867, "b": 5.547, "c": 5.423}, "sites": [["Sr", "8c", 0.1116, 0.0122, 0], ["Al", "4a", 0, 0, 0.4963], ["Al", "4b", 0.25, 0.572, 0.0237], ["O", "4b", 0.25, 0.6739, 0.33], ["O", "8c", 0.0072, 0.7478, 0.2474], ["O", "8c", 0.1414, 0.0489, 0.4858]], "relaxed_in": "r²SCAN", "starting_structure": "a calculated one from the Alexandria database"}, "values": {"host_band_gap_eV": 4.57, "stable_charges": [1, 0, -1], "transition_levels": [{"charges": "+1/0", "above_valence_band_eV": 4.0, "below_conduction_band_eV": 0.57}, {"charges": "0/-1", "above_valence_band_eV": 4.17, "below_conduction_band_eV": 0.4}], "formation_energy_with_fermi_level_at_valence_band_top_eV": {"+1": -0.33, "0": 3.66, "-1": 7.83}, "formation_energy_with_fermi_level_in_mid_gap_eV": 1.95, "growth_for_these_energies": {"favours_the_defect": "most", "chemical_potentials_from_elements_at_0_K_eV": {"Cl": -4.54, "O": -5.2}, "in_equilibrium_with": ["the phases into which the crystal would decompose, in its place", "solid Sr₃Al₄O₉ (structure by analogy)", "solid Sr₁₀Al₆O₁₉ from the Materials Project", "solid Sr₆Al₇O₁₆ (structure by analogy)", "solid Sr₆Al₇O₁₆Cl from the Materials Project"]}, "unpaired_electrons": {"+1": 0, "0": 1, "-1": 0}, "capture_of_a_carrier": {"charge_before": 0, "captures": "hole", "zero_phonon_line_eV": 4.0, "relaxation_energy_eV": 1.56, "mean_phonon_energy_meV": 56, "huang_rhys_factor": 27.9, "classical_barrier_to_nonradiative_capture_eV": 0.95, "emission_peak_if_radiative_eV": 2.43, "emission_width_at_300_K_eV": 0.78}}, "ground_state": {"method": "r²SCAN", "program": "our DFT code", "energy_above_hull_meV_per_atom": 52, "magnetic_order": "none"}, "notes_on_the_results": {"notes": ["Charges from +1 to −1 were calculated, in a supercell of 90 atoms whose images lie 11.4 Å apart. There, at one mean-value k-point, away from Γ, VASP relaxed 13 defect structures with PBEsol, and then, with r²SCAN, the best at each charge that the defect held. A relaxation stops, often at its first step in the second functional, once it is predicted to gain under 4 meV more in the first or 8 meV in the second, and that gain is counted. One that runs out of steps may have up to 50 meV left. The size correction (after Kumagai and Oba) uses a static permittivity of 11 to 21 by axis. Of three sites it is on the one that is lowest at a charge of +1, by 0.79 and 2.07 eV in PBEsol. Its other charges were started only there, and on another site its levels may differ.", "Aligned by the mean electrostatic potential, HSE06's valence-band top lies 0.83 eV below r²SCAN's, and its conduction-band bottom 0.19 eV above r²SCAN's, whose gap is 3.55 eV with the supercell's settings. Unless it is said below, a deep level stays put while those edges move, so its depth changes by that edge's shift.", "At a charge of +1, it has 1 Al at 2.11 Å and 2 Sr at 2.62 to 2.82 Å, where O had 2 Al at 1.76 to 2.12 Å and 2 Sr at 2.48 to 2.68 Å (of which 1 Al is now 2.87 Å away), and lies 0.5 Å off the site. At a charge of 0, with one unpaired electron and 53% of the atoms' spin on one Al and two O, it has 1 Al at 2.11 Å and 2 Sr at 2.66 to 2.81 Å, where O had 2 Al at 1.76 to 2.12 Å and 2 Sr at 2.48 to 2.68 Å (of which 1 Al is now 2.91 Å away), and lies 0.5 Å off the site. At a charge of −1, it has 1 Al at 2.11 Å and 2 Sr at 2.68 to 2.81 Å, where O had 2 Al at 1.76 to 2.12 Å and 2 Sr at 2.48 to 2.68 Å (of which 1 Al is now 2.92 Å away), and lies 0.6 Å off the site.", "These energies put the crystal 52 meV per atom above its competing phases of other formulas, so it is taken as level with them, which narrows the chemical potentials' range or fixes them.", "At a charge of 0 the defect can capture a hole from the valence-band top, which frees 4.00 eV. The atoms then move, by 3.6 amu^½ Å in mass-weighted distance, and give 1.56 eV to phonons, so the emission peaks at 2.43 eV. Of that relaxation, 0.32 eV is the correction for the cell's size, mostly for the ions' polarisation beyond it. The motion and its forces are only those within the cell. By the forces that set off that motion, the phonons' mean energy is 56 meV, and so the Huang–Rhys factor is 28. That makes the band 0.70 eV wide at half its height in the cold, and 0.78 eV at 300 K. The two states' parabolas cross 0.95 eV up, which is the classical barrier to capture without light. Any error in HSE06's gap passes into these energies. Stiff modes rule the phonons' mean energy, so the Huang–Rhys factor is a lower bound. The hole is taken from its band's edge, though by this method it first traps itself in this crystal, by 0.48 eV, which would lower the zero-phonon line by as much. In our tests in GaN, this method's emission peaks were 0.15 to 0.9 eV too low.", "Cl₂ and O₂ are taken as no richer than at 1000 K and 1 bar, and all else is at 0 K. With the Fermi level less than 0.33 eV above the valence-band top its energy is below zero, so it would form until it had pushed the Fermi level back. No growth is in equilibrium with so unstable a crystal. Its own atoms' chemical potentials are on average 0.05 eV higher than those that are used, and one element's may be many times that, which would shift the formation energies, but not the levels.", "By this method, the last electron at a charge of −1 is bound hardly more deeply, if at all, than one that traps itself in the perfect crystal, which gains perhaps 0.60 eV with its self-interaction avoided. So it may belong or pass to the host, and that charge may not be stable. The charge 0 is stable by only 0.08 eV, which is within this method's error, so it may not be stable at all. Only the nearest neighbours are listed, so longer bonds may be left out. HSE06 often makes so wide a gap too narrow, by a few tenths of an eV or, in the widest, by over 2 eV, so levels may lie further from one edge or both than is given, and one just inside the true gap may be missed. The edges' error also passes into the formation energies of charged states, and of those with a shallow or localised carrier."]}, "run_times": {"this_property": ["Our DFT code, r²SCAN single point (18 atoms, 36 k-points): 7 s on 4 vCPUs (AMD EPYC 9R45).", "Our DFT code, HSE06 single point (18 atoms, 32 k-points): 43 s on 16 vCPUs (Intel Xeon).", "Our DFT code, r²SCAN single point with band energies (18 atoms, 128 k-points, bands at 4 k-points): 37 s on 4 vCPUs (Intel Xeon Platinum 8259CL).", "Our DFT code, r²SCAN DFPT Γ-point phonons, permittivity and Born charges with their ground state (18 atoms, 36 k-points, further k-points of its own for the field's response): 77 s on 4 vCPUs (AMD EPYC).", "pydefect, finite-size charge corrections, 14 runs: 2 to 3 s each on 4 vCPUs (AMD EPYC), summing to 31 s.", "Its runs, timed or not, include those on the perfect crystal, and any on an element, but not those behind its hull of competing phases."]}}